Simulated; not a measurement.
{"formula": "Sc2NbRu3", "space_group": "Cmmm", "property": "Mössbauer parameters", "of": {"nucleus": "99Ru"}, "method": {"name": "r²SCAN", "program": "dft", "known_error": "In our tests its isomer shifts missed 11 measured ones by 0.06 mm/s on average, of a range of 1.9."}, "notes": ["The parameters are for atoms at rest. Velocities are for the γ ray of 89.4 keV. The coupling is eQVzz, for the excited level's tabulated quadrupole moment Q of +231 mb (Stone, IAEA, INDC(NDS)-0833, 2021). A site's number counts its element's sites in the structure's order.", "The isomer shift is against Ru metal, from the density at the nucleus by a straight line that is fitted to the measured shifts of 11 sites. Four of those are complex ions, which we calculated in salts of our own choice. We haven't compared this nucleus's calculated couplings with measured ones."], "caution": "The crystal's structure or ground state is in some doubt; see the notes after the results.", "values": {"sites": {"Ru1": {"isomer_shift_mm_per_s": -0.05, "quadrupole_coupling_mm_per_s": 0.18, "Vzz_1e21_V_per_m2": 2.28, "asymmetry": 0.42, "Vzz_axis": "along c"}, "Ru2": {"isomer_shift_mm_per_s": -0.06, "quadrupole_coupling_mm_per_s": 0.09, "Vzz_1e21_V_per_m2": 1.21, "asymmetry": 0.02, "Vzz_axis": "along b"}}, "mean_isomer_shift_mm_per_s": -0.06}, "structure": {"cell": {"a": 4.526, "b": 13.469, "c": 3.172}, "sites": [["Sc", "4i", 0, 0.3319, 0], ["Nb", "2a", 0, 0, 0], ["Ru", "2c", 0.5, 0, 0.5], ["Ru", "4j", 0, 0.1587, 0.5]], "relaxed_in": "r²SCAN", "starting_structure": "a calculated one from the Alexandria database"}, "ground_state": {"method": "r²SCAN", "program": "dft", "energy_above_hull_meV_per_atom": 7, "magnetic_order": "none"}, "notes_on_the_results": {"notes": ["At Ru2, a coarser mesh of k-points changes the quadrupole coupling by 0.01 mm/s.", "By Löwdin's projections, Ru1's d orbitals hold 7.42 electrons, and dxy + dx²−y² − (dxz + dyz)/2 − dz² is +0.03, with z along the axis of Vzz; Ru2's d orbitals hold 7.49 electrons, and dxy + dx²−y² − (dxz + dyz)/2 − dz² is +0.09, with z along the axis of Vzz. These counts move charge from anions to cations, so they compare only between sites with like neighbours, and to about 0.03 electron. A positive imbalance makes Vzz more positive, but uneven p orbitals, which aren't counted, often outweigh it.", "The remaining notes are on the crystal's structure and ground state.", "The crystal lies 7 meV per atom above another structure of this formula, one built by analogy with a form of Sc₂NbOs₃, in space group Cmmm too but with its atoms arranged differently."]}, "run_times": {"this_property": ["r²SCAN single point with electric field gradients (6 atoms, 3,888 k-points): 16 s on 16 vCPUs (AMD EPYC).", "r²SCAN single point with electric field gradients (6 atoms, 1,920 k-points): 25 s on 4 vCPUs (AMD EPYC).", "r²SCAN single point (6 atoms, 936 k-points): 25 s on 4 vCPUs (AMD EPYC).", "Together these used 7.6 vCPU-minutes."]}}